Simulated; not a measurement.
{"formula": "SbSeI", "space_group": "Pnma", "property": "the gap and the moments in a hybrid functional", "method": {"name": "a hybrid functional, starting from the crystal as relaxed in r²SCAN+rVV10", "program": "dft", "settings": {"hybrid": "PBE0"}, "run_in": "PBE0", "as_run": ["The DFT code calculated the crystal as relaxed in r²SCAN+rVV10, with no atom moved, in PBE0, which has 25% exact exchange at every range, with the rest of exchange and correlation from PBE."], "in_general": "Bands and any moments are made self-consistent in the hybrid from the ground state's magnetic order, with atoms held and without spin–orbit coupling. The less a crystal screens, the more exact exchange it needs. In our tests against 125 nonmagnetic solids' measured gaps, HSE06 was mostly nearer where PBE0 gave under 5 eV, which averaged 0.5 too wide. PBE0 was nearer above. Beyond 6.5 eV both fell short. The DFT code gives the levels and the moments, and our own scripts find the band edges among them.", "caveats": ["Spin–orbit coupling, which is left out, may narrow this gap. In our tests on 207 iodides, pooled over methods from PBE and r²SCAN to hybrids and G₀W₀, it took 0.2 eV off the gap in the median, and up to 0.5."]}, "notes": ["The DFT code calculated the crystal as relaxed in r²SCAN+rVV10, with no atom moved, in PBE0, which has 25% exact exchange at every range, with the rest of exchange and correlation from PBE."], "values": {"band_gap_by_PBE0_in_eV": 2.61}, "structure": {"cell": {"a": 8.835, "b": 4.141, "c": 10.497}, "sites": [["Sb", "4c", 0.1154, 0.25, 0.1293], ["Se", "4c", 0.3357, 0.25, 0.4537], ["I", "4c", 0.015, 0.25, 0.6741]], "relaxed_in": "r²SCAN+rVV10", "starting_structure": "a measured one from the Crystallography Open Database"}, "notes_on_the_results": {"notes": ["Band gap (PBE0): 2.61 eV, indirect, from a point near k = (0, 0, 0.43) to a point near k = (0.37, 0, 0.43). At their nearest, the two edges' k-points lie 0.26 Å⁻¹ apart. The least direct gap is 2.66 eV, at a point near k = (0.27, 0, 0.36). Spin–orbit coupling, which is left out, may narrow this gap. In our tests on 207 iodides, pooled over methods from PBE and r²SCAN to hybrids and G₀W₀, it took 0.2 eV off the gap in the median, and up to 0.5. r²SCAN+rVV10's own gap is 1.62 eV, and its least direct gap is 1.67 eV. Here k is in the reciprocal axes of the conventional cell."]}, "run_times": {"this_calculation": ["PBE0 single point with band energies (12 atoms, 32 k-points, bands at 7 k-points): 4.1 min on 16 vCPUs (Intel Xeon)."]}}